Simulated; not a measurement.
{"formula": "BiMg2ScO6", "space_group": "R3", "property": "Raman spectrum", "method": {"name": "harmonic modes at Γ, from force constants, Born charges and Raman tensors by perturbation theory in r²SCAN, with Placzek's formula for a powder's areas at 532 nm and 300 K, off resonance", "program": "The DFT code, with our own scripts for the modes, their symmetries and their areas", "known_error": "In our tests on 40 insulators, half of 110 measured Raman lines were met within 1.4%, and nine in ten within 7%; the line of largest area was the one that is measured strongest in 8 of 10 crystals (whose spectra we took from memory), and no efficiency was set against a measured one."}, "notes": ["Strongest means of largest area. Widths aren't calculated, and a narrow line may stand taller.", "Only a few kinds of bond are examined in naming a mode's motion, so it may also stretch others.", "The vibrations are calculated without spin–orbit coupling, which can shift them with such heavy atoms.", "Stability away from Γ wasn't calculated.", "The remaining notes are on the crystal's structure and ground state.", "The gap in r²SCAN is typically 20 to 30% too narrow, by our tests."], "caution": "Some of these results are doubtful; see the notes after them.", "structure": {"cell": {"a": 5.294, "c": 14.24}, "sites": [["Bi", "3a", 0, 0, 0], ["Mg", "3a", 0, 0, 0.2075], ["Mg", "3a", 0, 0, 0.7069], ["Sc", "3a", 0, 0, 0.4955], ["O", "9b", 0.034, 0.6692, 0.7683], ["O", "9b", 0.0336, 0.3659, 0.2687]], "relaxed_in": "r²SCAN", "starting_structure": "a calculated one from the Alexandria database"}, "values": {"lines_allowed_by_symmetry": 18, "strongest_line_cm-1": 645, "strongest_line_percent_of_area": 49, "strongest_line_efficiency_1e-9_per_cm_per_sr": 1000, "total_efficiency_1e-9_per_cm_per_sr": 2100, "lines": [{"frequency_cm-1": 194, "symmetry": "A", "area_percent_of_strongest": 12, "kinetic_energy_and_motion": "Mg 36%, Bi 31%, Sc 17%"}, {"frequency_cm-1": 223, "symmetry": "E", "area_percent_of_strongest": 2, "kinetic_energy_and_motion": "Bi 36%, Sc 28%, Mg 19%"}, {"frequency_cm-1": 262, "symmetry": "A", "area_percent_of_strongest": 6, "kinetic_energy_and_motion": "O 43%, Sc 43%"}, {"frequency_cm-1": 267, "symmetry": "E", "area_percent_of_strongest": 7, "kinetic_energy_and_motion": "O 76%, Mg 16%; stretches Mg–O"}, {"frequency_cm-1": 284, "symmetry": "E", "area_percent_of_strongest": 2, "kinetic_energy_and_motion": "O 78%, Mg 16%"}, {"frequency_cm-1": 303, "symmetry": "A", "area_percent_of_strongest": 5, "kinetic_energy_and_motion": "Mg 68%, O 30%; stretches Mg–O"}, {"frequency_cm-1": 316, "symmetry": "E", "area_percent_of_strongest": 4, "kinetic_energy_and_motion": "Mg 38%, Sc 34%, O 26%"}, {"frequency_cm-1": 360, "symmetry": "A", "area_percent_of_strongest": "<1", "kinetic_energy_and_motion": "Mg 48%, O 33%; stretches Mg–O"}, {"frequency_cm-1": 363, "symmetry": "E", "area_percent_of_strongest": 8, "kinetic_energy_and_motion": "Mg 47%, O 41%"}, {"frequency_cm-1": 397, "symmetry": "A", "area_percent_of_strongest": 10, "kinetic_energy_and_motion": "O 70%"}, {"frequency_cm-1": 412, "symmetry": "E", "area_percent_of_strongest": 7, "kinetic_energy_and_motion": "O 58%, Mg 40%; stretches Mg–O"}, {"frequency_cm-1": 440, "symmetry": "A", "area_percent_of_strongest": 7, "kinetic_energy_and_motion": "O 92%; stretches Mg–O"}, {"frequency_cm-1": 450, "symmetry": "E", "area_percent_of_strongest": 4, "kinetic_energy_and_motion": "O 87%; stretches Mg–O"}, {"frequency_cm-1": 496, "symmetry": "A", "area_percent_of_strongest": 10, "kinetic_energy_and_motion": "O 95%"}, {"frequency_cm-1": 507, "symmetry": "E", "area_percent_of_strongest": 10, "kinetic_energy_and_motion": "O 95%; stretches Sc–O"}, {"frequency_cm-1": 535, "symmetry": "A", "area_percent_of_strongest": 2, "kinetic_energy_and_motion": "O 97%"}, {"frequency_cm-1": 587, "symmetry": "E", "area_percent_of_strongest": 5, "kinetic_energy_and_motion": "O 97%"}, {"frequency_cm-1": 645, "symmetry": "A", "area_percent_of_strongest": 100, "kinetic_energy_and_motion": "O 100%; stretches Sc–O"}], "optical_modes_by_where_symmetry_allows_them": {"Raman and infrared": "9A + 9E"}, "mean_electronic_permittivity": 4.37}, "ground_state": {"method": "r²SCAN", "program": "dft", "energy_above_hull_meV_per_atom": 5, "magnetic_order": "none"}, "notes_on_the_results": {"notes": ["In the vibration at 645 cm⁻¹, with the largest move of an atom taken as 0.1 Å, the first-order changes of length include −0.03 to +0.04 Å for Mg–O (2.04 to 2.19 Å long, and changing most at 2.05), +0.07 to +0.09 Å for Sc–O (2.06 to 2.20 Å long, and changing most at 2.06) and −0.09 Å for Bi–O (2.08 to 2.15 Å long).", "For the three strongest lines, the sites with at least 15% of the kinetic energy are: O1 (53%) and O2 (47%) in the A line at 645 cm⁻¹; Mg2 (34%), Bi (31%) and Sc (17%) in the A line at 194 cm⁻¹; O2 (61%) and O1 (35%) in the A line at 496 cm⁻¹. An element's sites are numbered in the structure's order.", "With a least direct gap of only 2.65 eV in r²SCAN, the Raman strengths are rough, and in our test a gap of 1.2 eV gave ZnO the wrong strongest line. They grow fast as a gap narrows, so any error in the gap shows in them, and a laser of 2.33 eV that is near the real gap, or above it, gives other strengths, by resonance.", "Polar modes are given at their transverse frequencies, with only the Raman area that is scattered within about 15 cm⁻¹ of those. Their longitudinal and oblique waves scatter at other frequencies, up to 684 cm⁻¹, and are left out of the lines, the total and the shares."]}, "run_times": {"this_property": ["r²SCAN DFPT Γ-point phonons, permittivity and Born charges with their ground state (10 atoms, 5×5×5 k-mesh, further k-points of its own for the field's response): 22 s on 16 vCPUs (AMD EPYC).", "r²SCAN DFPT Raman tensors and χ⁽²⁾ with their ground state (10 atoms, 5×5×5 k-mesh, further k-points of its own for the field's response): 1.7 min on 16 vCPUs (AMD EPYC).", "Together these used 33 vCPU-minutes."]}}